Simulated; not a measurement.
{"formula": "LaPtAl4", "space_group": "Cmcm", "property": "optical response and colour of a metal", "method": {"name": "r²SCAN", "program": "dft", "known_error": "In our tests on 21 metals, its reflectance near 633 nm missed the measured one by 4 percentage points in the median, but by 19 to 28 in copper, TiN and AuAl₂, and in an earlier test by 38 in VN."}, "notes": ["The spectrum is that of independent particles, without local fields or spin–orbit coupling. The free electrons' damping isn't calculated, but taken as 0.1 eV. The transitions between bands are smeared by 0.1 eV, and their lifetimes, which would smooth peaks and dips, are left out.", "A reflectance is a flat surface's at normal incidence, and the colour is that of its mirror reflection in daylight. They and ε are means over polarisations. The film is free-standing and has that mean ε, and the sunlight is AM1.5G. The sphere is far smaller than the wavelength, and a value for a range is a mean over photon energy.", "r²SCAN misplaces the f levels of La, so the transitions from or to them are unreliable.", "The lowest plasmon is taken as the first energy at which ε₁ rises through zero with an ε₂ under 2, or under 5 if that zero is sharp. The strongest peak of energy loss can lie far higher. Over 8 eV ε₁ often grazes zero, so the plasmon can be many eV wide, and another zero could have counted. Its energy hasn't been tested against measurement."], "structure": {"cell": {"a": 4.277, "b": 16.166, "c": 6.79}, "sites": [["La", "4c", 0, 0.3854, 0.25], ["Pt", "4c", 0, 0.7223, 0.25], ["Al", "4a", 0, 0, 0], ["Al", "4c", 0, 0.5728, 0.25], ["Al", "8f", 0, 0.1886, 0.0533]], "relaxed_in": "r²SCAN", "starting_structure": "a calculated one from the Alexandria database"}, "values": {"unscreened_plasma_energy_of_free_electrons_eV": 4.19, "least_unscreened_plasma_energy_over_polarisations_eV": 2.96, "polarisation_of_plasmon_and_onset": "along a", "lowest_plasmon_eV": 14.69, "interband_onset_eV": null, "reflectance_percent": {"450 nm": 55, "550 nm": 56, "633 nm": 60, "650 nm": 60}, "permittivity_at_633_nm": {"ε1": -4.7, "ε2": 21}, "interband_ε2": {"0.5 eV": 73, "0.75 eV": 43, "1 eV": 32, "1.25 eV": 30, "1.5 eV": 30, "2 eV": 20, "3 eV": 14, "5 eV": 7.3}, "plasmonic_quality_−ε1/ε2_at_633_nm": 0.22, "colour_CIELAB": {"L*": 80, "a*": 2, "b*": 1, "C*": 2}, "sunlight_absorbed_by_an_opaque_piece_percent": 39, "daylight_through_a_10_nm_film_percent": 22, "width_of_hyperbolic_range_eV": 0.0, "absorption_of_a_small_sphere_in_water_um2_per_um3": {"400 to 700 nm": 15, "700 to 1350 nm": 4.7}, "mean_interband_ε2_from_800_to_2500_nm": 38}, "ground_state": {"method": "r²SCAN", "program": "dft", "energy_above_hull_meV_per_atom": 33, "magnetic_order": "none"}, "notes_on_the_results": {"notes": ["The free electrons' plasma energy is 4.19 eV (4.8 along a, 3.0 along b and 4.6 along c). The plasmon is given for light polarised along a, where the crystal conducts best. With the transitions between bands, the lowest plasmon lies at 14.69 eV, where that polarisation's ε₁ rises through zero and ε₂, with the free electrons' part, is 0.58.", "For light polarised along a, the ε₂ of the transitions between bands is already over 1 at 0.3 eV, the lowest energy that is looked at, so no onset is given. A clear window, in which it stays under 1 just above the plasmon, is looked for only where the plasmon lies under 5 eV.", "At 633 nm, by axis, ε is −8.0 + 18i along a, 0.32 + 23i along b and −6.4 + 22i along c. Depending on the polarisation, it reflects 62% along a, 56% along b and 61% along c, a contrast of 6 points.", "The absorption of a small sphere of it in water has no strong, clear peak between 0.5 and 5 eV, but rises to 71 μm² per μm³ by 5 eV. The sphere's plasmon needs ε₁ near −3.5 and a small ε₂.", "From 0.76 eV to 1.64 eV, ε₁ is negative for one polarisation and positive for another, and that is the widest of several such stretches. But to count as hyperbolic it has to be larger in size than ε₂ in both, and no such range is 0.05 eV wide. Within that stretch it comes nearest at 1.28 eV, where ε is −6.4 + 30i along a, 5.7 + 33i along b and 0.20 + 30i along c."]}, "run_times": {"this_property": ["r²SCAN single point with independent-particle optics (12 atoms, 320 k-points, 102 empty bands): 30 min on 4 vCPUs (AMD EPYC)."]}}